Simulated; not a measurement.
{"material": "amorphous SiO₂/largely crystalline HfO₂ with an oxide layer of 75% Ge and 25% Sr", "family": "dipole layers between amorphous silica and largely crystalline hafnia", "design": {"dopant": "Ge", "codopant": "Sr", "share": 25}, "added_cations_1e14_per_cm2": {"Ge": 5.44, "Sr": 1.81}, "method": "Learned potentials made this structure. NEP89 quenched the two films, and PET-MAD relaxed them, and then, with every mass set to 25 u, melted the middle of the stack at 5000 K, held it at 3200 K for 4.5 ps, cooled it to 1400 K in 9 ps and then to 100 K, and relaxed it. r²SCAN at 500 eV (PAW, Γ point, dipole correction) then relaxed it for up to 12 steps, towards 0.12 eV/Å. Atoms tagged 0 stayed where the potentials put them, and those tagged 2 moved as one body. The undoped stacks' and crystalline oxides' values were calculated beforehand in the DFT code, with the same PAW files. A threshold shift is the vacuum step of a blank, which is the same stack with a layer of HfO₂, less this stack's.", "check_against_measurements": "This method missed its check: for six elements, differences between mean shifts were 0.32 V off, where 0.25 was allowed and predicting no change gives 0.44. That supports a large change's direction, and not its size. The other quantities are unchecked. No measured shift was compared for Ge. Measured with Sr alone, in other stacks: the most negative of five caps of unknown dose (Kirsch et al., Applied Physics Letters, 2008), whose shifts were 0.25 to 0.6 V in size (Sivasubramani et al., VLSI Symposium 2007).", "limits": "There is no silicon channel, gate metal or fixed charge, and the layer was put at the interface by hand. The potentials have no explicit long-range electrostatics. PET-MAD's energies favour large dipoles more than r²SCAN's do, so it probably exaggerates differences between layers. The slab's free faces can set its gap. The melt's height is fixed by an assumed volume for each oxide, which the added thickness mostly repeats.", "note": "This is one small glass. Its step scatters from glass to glass by 0.6 to 1.2 V, depending on the layer, so only the mean of many is a prediction. A state's shares are as the DFT code divides it among the atoms, and another division would give other shares.", "zero_of_the_shifts": "The blank only adds HfO₂ to HfO₂, which should shift nothing, yet its vacuum step lies 0.26 ± 0.05 V from that of the stack with no layer, for an unknown cause. So the zero of these shifts is unsure by about that much, and those from the blank were mostly more negative than the measured ones.", "threshold_shift_of_all_cells_V": {"mean": -0.5, "standard_error": 0.07, "cells": 128, "mean_from_the_stack_with_no_layer": -0.235}, "r2SCAN": {"vacuum_step_hafnia_less_silica_eV": -1.941, "slab_gap_eV": 3.314, "highest_filled_state_shares": {"O": 0.95, "Si": 0.04, "Hf": 0.0, "Ge": 0.0, "Sr": 0.01}, "lowest_empty_state_shares": {"O": 0.54, "Si": 0.01, "Hf": 0.22, "Ge": 0.22, "Sr": 0.01}, "threshold_shift_V": 0.1, "largest_force_left_eV_per_angstrom": 0.115, "dopants": {"Ge": {"effective_coordination_number": 4.24, "oxygen_bond_angstrom": 1.788, "share_of_its_oxygens_on_Si": 0.35, "share_of_its_oxygens_on_Hf": 0.61}, "Sr": {"effective_coordination_number": 5.68, "oxygen_bond_angstrom": 2.574, "share_of_its_oxygens_on_Si": 0.75, "share_of_its_oxygens_on_Hf": 0.42}}, "Si_O_Si_bridges": 41, "oxygens_on_one_Si": 15, "O_O_bonds": 0}, "structure_from_the_learned_potentials": {"cell_angstrom": [10.5, 10.5, 29.0], "elements": "O Si O Si O O Si Si O Si O Si O O O O Si O O O O Si Si O O O Si O O O O O Si O O O O Si O O O O Si O O Si Si Si O O O Si O O Si O O O O O O Si Si O O O O O Si Si Si Si O Hf O O Hf O O O Hf Hf O O O Hf O Hf O Hf O O Hf O O O O Hf O O O O O Hf Hf O O Hf Hf O O Hf Hf O Hf O O Hf O O O O O O O O Hf O Hf O Hf O O O O O O Hf O O O Hf Hf Hf O O O O O Ge O O O O O Sr O Sr Ge Ge O O Ge Ge Ge O", "tags": "0011100001111100010101111001100101010111011010111111001101100000000000111122222221121211112122221211111121212222222221211112222111221212111121111111111111111111111111", "positions_angstrom": [[10.264, 2.8, 5.348], [2.263, 7.018, 6.893], [4.153, 7.48, 10.596], [6.513, 1.653, 13.468], [4.687, 8.812, 12.765], [3.798, 2.827, 8.138], [10.419, 5.594, 7.388], [8.931, 3.667, 5.857], [3.517, 6.931, 5.89], [1.496, 6.72, 16.072], [5.169, 1.731, 9.94], [4.007, 2.887, 9.748], [9.646, 2.296, 12.113], [3.875, 10.012, 10.278], [2.628, 7.058, 8.473], [5.298, 7.05, 7.714], [6.586, 6.3, 8.306], [7.411, 0.337, 13.912], [7.691, 7.498, 8.371], [8.991, 6.648, 10.564], [1.378, 5.684, 6.71], [8.758, 10.215, 14.544], [4.732, 8.883, 11.172], [8.838, 2.514, 9.738], [0.644, 0.001, 11.114], [4.754, 1.205, 6.196], [3.985, 2.627, 6.533], [6.157, 9.585, 10.657], [2.017, 9.469, 13.168], [5.816, 10.239, 8.167], [1.142, 0.468, 5.979], [7.051, 6.662, 12.355], [9.658, 3.0, 8.418], [0.902, 5.419, 16.804], [2.437, 2.69, 5.985], [8.27, 8.753, 15.204], [10.167, 6.987, 8.165], [7.592, 5.885, 11.116], [4.258, 4.38, 10.319], [4.579, 9.057, 15.58], [7.506, 3.908, 5.071], [1.474, 8.174, 10.467], [5.307, 0.136, 9.688], [3.308, 9.922, 7.289], [9.923, 9.906, 13.433], [5.055, 7.336, 6.126], [0.611, 9.471, 9.875], [9.065, 7.554, 9.21], [8.163, 4.404, 11.476], [7.087, 2.088, 11.984], [9.561, 9.006, 9.69], [2.872, 4.346, 11.398], [1.452, 8.335, 6.385], [1.031, 9.946, 8.385], [2.679, 7.116, 10.052], [2.64, 2.789, 10.727], [5.306, 8.948, 5.903], [2.168, 5.786, 10.831], [6.609, 5.743, 9.816], [5.923, 6.235, 5.261], [10.247, 4.506, 8.571], [1.723, 9.815, 6.963], [6.281, 4.722, 5.832], [6.855, 5.044, 7.321], [4.933, 3.802, 5.904], [8.547, 2.899, 7.24], [9.44, 5.187, 6.167], [0.447, 2.175, 7.833], [0.943, 2.064, 6.264], [4.836, 10.209, 6.861], [0.822, 10.474, 12.743], [8.376, 2.828, 11.292], [6.65, 2.883, 14.575], [4.189, 8.874, 17.533], [0.713, 6.328, 23.866], [0.708, 8.769, 23.927], [9.463, 2.381, 23.505], [2.459, 6.377, 21.907], [4.208, 6.326, 23.864], [2.46, 1.129, 21.923], [2.459, 7.623, 23.496], [0.784, 4.164, 18.335], [7.668, 0.012, 20.415], [9.459, 9.102, 22.114], [4.413, 5.228, 20.288], [5.962, 2.381, 23.505], [4.226, 10.319, 20.364], [4.23, 3.874, 18.725], [7.643, 7.786, 19.86], [2.378, 6.649, 19.815], [5.956, 6.381, 21.906], [8.865, 7.639, 17.731], [0.712, 4.964, 22.389], [2.46, 3.847, 22.108], [7.711, 8.77, 23.929], [0.71, 3.526, 23.924], [4.6, 3.017, 16.89], [9.46, 7.625, 23.497], [6.015, 10.069, 18.294], [4.094, 7.616, 19.294], [9.359, 5.115, 18.336], [0.559, 2.579, 16.858], [2.69, 0.586, 15.421], [9.379, 0.841, 19.708], [4.21, 10.216, 22.405], [7.709, 5.1, 20.163], [9.463, 6.377, 21.91], [9.465, 6.66, 19.707], [7.711, 10.217, 22.407], [5.962, 3.852, 22.11], [7.711, 1.084, 23.882], [2.461, 2.379, 23.505], [0.71, 10.216, 22.406], [9.464, 3.847, 22.106], [7.714, 4.964, 22.387], [0.714, 1.082, 23.882], [4.208, 8.768, 23.925], [3.773, 10.138, 14.076], [4.211, 1.082, 23.881], [9.754, 2.786, 19.229], [4.393, 2.293, 19.888], [2.647, 5.138, 18.513], [0.756, 0.239, 20.142], [5.961, 9.106, 22.118], [7.714, 3.526, 23.92], [5.961, 1.133, 21.923], [5.959, 7.624, 23.496], [3.177, 0.086, 17.992], [5.938, 0.929, 19.82], [0.688, 5.147, 20.215], [4.21, 4.963, 22.388], [2.459, 9.102, 22.114], [7.194, 2.429, 19.286], [9.461, 1.128, 21.924], [8.196, 3.269, 16.89], [7.708, 6.329, 23.86], [4.985, 1.116, 13.474], [2.673, 0.947, 19.736], [0.683, 7.646, 19.638], [2.318, 2.655, 18.562], [4.21, 3.524, 23.921], [2.686, 2.138, 16.469], [6.381, 4.215, 16.04], [5.95, 6.492, 19.541], [5.986, 4.908, 18.116], [1.304, 4.267, 12.455], [2.59, 3.525, 15.092], [2.452, 7.671, 16.987], [6.144, 7.709, 17.789], [0.406, 2.938, 13.107], [7.723, 5.962, 15.66], [4.928, 5.32, 15.179], [8.771, 10.16, 18.235], [9.315, 0.828, 15.599], [9.962, 3.489, 14.516], [0.615, 6.811, 12.632], [1.264, 1.435, 13.318], [6.084, 7.428, 14.267], [9.556, 2.532, 15.929], [7.491, 8.893, 18.351], [0.06, 7.302, 15.367], [2.295, 6.305, 14.657], [8.892, 7.239, 16.022], [3.388, 4.896, 14.419], [8.242, 3.785, 18.887], [3.776, 4.721, 12.746]]}, "structure_after_r2SCAN": {"cell_angstrom": [10.5, 10.5, 29.0], "elements": "O Si O Si O O Si Si O Si O Si O O O O Si O O O O Si Si O O O Si O O O O O Si O O O O Si O O O O Si O O Si Si Si O O O Si O O Si O O O O O O Si Si O O O O O Si Si Si Si O Hf O O Hf O O O Hf Hf O O O Hf O Hf O Hf O O Hf O O O O Hf O O O O O Hf Hf O O Hf Hf O O Hf Hf O Hf O O Hf O O O O O O O O Hf O Hf O Hf O O O O O O Hf O O O Hf Hf Hf O O O O O Ge O O O O O Sr O Sr Ge Ge O O Ge Ge Ge O", "tags": "0011100001111100010101111001100101010111011010111111001101100000000000111122222221121211112122221211111121212222222221211112222111221212111121111111111111111111111111", "positions_angstrom": [[10.264, 2.8, 5.348], [2.263, 7.018, 6.893], [4.289, 7.541, 10.498], [6.85, 1.514, 13.461], [4.951, 8.731, 12.731], [3.798, 2.827, 8.138], [10.419, 5.594, 7.388], [8.931, 3.667, 5.857], [3.517, 6.931, 5.89], [2.059, 6.75, 16.035], [5.33, 1.783, 9.898], [4.133, 2.904, 9.714], [9.871, 2.417, 12.047], [4.036, 10.081, 10.386], [2.628, 7.058, 8.473], [5.298, 7.05, 7.714], [6.586, 6.3, 8.306], [7.736, 0.196, 13.921], [7.691, 7.498, 8.371], [9.009, 6.577, 10.519], [1.378, 5.684, 6.71], [9.144, 10.17, 14.506], [4.93, 8.88, 11.142], [8.893, 2.458, 9.728], [0.806, 0.037, 11.051], [4.754, 1.205, 6.196], [3.985, 2.627, 6.533], [6.328, 9.604, 10.602], [2.308, 9.464, 13.051], [5.816, 10.239, 8.167], [1.142, 0.468, 5.979], [7.087, 6.625, 12.306], [9.658, 3.0, 8.418], [1.436, 5.439, 16.714], [2.437, 2.69, 5.985], [8.757, 8.718, 15.216], [10.167, 6.987, 8.165], [7.631, 5.827, 11.083], [4.376, 4.428, 10.187], [4.973, 9.052, 15.513], [7.506, 3.908, 5.071], [1.584, 8.192, 10.474], [5.431, 0.179, 9.698], [3.308, 9.922, 7.289], [10.248, 9.848, 13.355], [5.055, 7.336, 6.126], [0.666, 9.448, 9.87], [9.072, 7.538, 9.216], [8.149, 4.336, 11.466], [7.339, 1.903, 11.955], [9.62, 8.961, 9.757], [3.098, 4.388, 11.369], [1.452, 8.335, 6.385], [1.031, 9.946, 8.385], [2.798, 7.158, 10.029], [2.852, 2.798, 10.783], [5.306, 8.948, 5.903], [2.371, 5.841, 10.863], [6.632, 5.714, 9.798], [5.923, 6.235, 5.261], [10.247, 4.506, 8.571], [1.723, 9.815, 6.963], [6.281, 4.722, 5.832], [6.855, 5.044, 7.321], [4.933, 3.802, 5.904], [8.547, 2.899, 7.24], [9.44, 5.187, 6.167], [0.447, 2.175, 7.833], [0.943, 2.064, 6.264], [4.836, 10.209, 6.861], [1.108, 10.476, 12.649], [8.517, 2.798, 11.277], [7.1, 2.768, 14.488], [4.835, 8.89, 17.468], [1.368, 6.264, 23.655], [1.363, 8.706, 23.716], [10.118, 2.318, 23.294], [3.114, 6.313, 21.696], [4.864, 6.263, 23.653], [3.115, 1.066, 21.712], [3.114, 7.559, 23.285], [1.381, 4.1, 18.158], [8.314, 0.079, 20.198], [10.115, 9.038, 21.903], [5.031, 5.178, 20.098], [6.617, 2.318, 23.294], [4.869, 10.241, 20.131], [4.884, 3.796, 18.576], [8.245, 7.768, 19.715], [3.003, 6.568, 19.556], [6.612, 6.317, 21.696], [9.457, 7.527, 17.616], [1.367, 4.901, 22.178], [3.115, 3.784, 21.897], [8.366, 8.706, 23.718], [1.366, 3.463, 23.713], [5.217, 2.956, 16.736], [10.115, 7.562, 23.287], [6.675, 10.051, 18.109], [4.732, 7.574, 19.172], [9.962, 5.005, 18.186], [1.065, 2.517, 16.738], [2.942, 0.533, 15.302], [10.089, 0.705, 19.508], [4.865, 10.152, 22.194], [8.308, 5.058, 19.974], [10.118, 6.314, 21.699], [10.068, 6.585, 19.515], [8.367, 10.154, 22.197], [6.617, 3.788, 21.899], [8.367, 1.021, 23.671], [3.116, 2.316, 23.294], [1.365, 10.153, 22.195], [10.119, 3.784, 21.895], [8.369, 4.9, 22.176], [1.369, 1.019, 23.671], [4.864, 8.704, 23.715], [4.072, 10.062, 14.019], [4.867, 1.018, 23.67], [10.202, 2.651, 19.074], [4.936, 2.234, 19.793], [3.291, 5.027, 18.287], [1.441, 0.113, 19.968], [6.617, 9.042, 21.907], [8.369, 3.463, 23.709], [6.616, 1.07, 21.712], [6.615, 7.56, 23.285], [3.866, 0.16, 17.768], [6.552, 0.93, 19.622], [1.344, 5.056, 20.017], [4.865, 4.9, 22.178], [3.114, 9.039, 21.904], [7.454, 2.604, 19.02], [10.116, 1.065, 21.713], [8.692, 3.228, 16.771], [8.364, 6.266, 23.649], [5.306, 1.036, 13.53], [3.316, 0.906, 19.563], [1.288, 7.549, 19.464], [2.886, 2.58, 18.408], [4.865, 3.461, 23.71], [3.232, 2.052, 16.346], [6.858, 4.137, 15.894], [6.553, 6.459, 19.364], [6.531, 4.957, 17.908], [1.622, 4.312, 12.468], [3.122, 3.531, 15.066], [3.008, 7.625, 17.031], [6.746, 7.7, 17.596], [0.696, 2.962, 12.994], [8.309, 5.931, 15.47], [5.453, 5.281, 15.032], [9.433, 10.047, 18.051], [9.73, 0.814, 15.499], [10.36, 3.51, 14.459], [1.058, 6.925, 12.732], [1.507, 1.44, 13.225], [6.546, 7.501, 14.286], [10.047, 2.493, 15.83], [8.116, 8.835, 18.181], [0.641, 7.365, 15.313], [2.861, 6.354, 14.626], [9.452, 7.175, 15.903], [3.877, 4.896, 14.334], [8.767, 3.727, 18.686], [4.114, 4.72, 12.646]]}, "run_times": ["melt and quench of 2 cells with the learned potential PET-MAD, 64 runs (166 atoms): 2,012 to 7,295 s each on 4 vCPUs (AMD EPYC, Intel Xeon).", "r²SCAN relaxation, 128 runs (166 atoms): 103 to 1,021 s each on 16 vCPUs (AMD EPYC, Intel Xeon).", "HSE06 single point, 4 runs (166 atoms): 735 to 802 s each on 16 vCPUs (AMD EPYC, Intel Xeon)."]}